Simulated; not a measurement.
{"material": "MnCu₂Al on SiGe(110)", "family": "metallic compounds on silicon and germanium", "design": {"semiconductor": "SiGe", "face": "(110)", "contact": "MnCu2Al"}, "method": "Our DFT code. The contact is strained by up to 7% to fit the semiconductor's face, in up to eight orientations. For each, the learned potential PET-MAD searches where the two crystals end and how their outer atoms lie. Cells are ranked by its interface energy plus its energy for straining 1 nm of the contact. The lowest four, of those within 0.4 J/m² of the lowest, are relaxed in r²SCAN with PAW at 480 eV. Each alternates semiconductor and contact, with no vacuum and two interfaces, which are searched separately. Unless the face is polar, its barrier is the mean of the two. The electrostatic potential in the semiconductor's middle places the bulk's HSE06 band edges against r²SCAN's Fermi level, and the result is the mean over the cells. A cell's k-mesh is shifted to leave out the zone's centre and its other high-symmetry points, so that r²SCAN's narrow gap holds the Fermi level back less. VASP supplied the edges' small steps from the k-mesh to the true extrema, and the valence edge's rise by spin–orbit coupling.", "check_against_measurements": {"summary": "This method failed its comparison with measurements on such contacts. Against published barriers of 12 compound contacts on Si and Ge, half of them sputtered nitrides and most with one reading, it was 0.30 eV off (root mean square). The difference between two contacts was 0.36 eV off, which is worse than the 0.26 eV of predicting none, and had the right sign in only 7 of 18 pairs that differ by 0.2 eV or more. Three of the nitrides, including the worst miss, had an amorphous layer at the interface, which the calculation lacks, but it fails without them too. SiGe and interface energies are unchecked. So these values are this method's, and aren't known to be a real contact's.", "properties": {}}, "no_result": "2 of its 2 cells gave no result, as their electrons didn't reach self-consistency, their distances or energies were impossible, or their runs were lost.", "run_times": ["structure search with the learned potential PET-MAD, 4 runs (119 to 239 atoms): 744 to 1,593 s each on 16 vCPUs (AMD EPYC)."]}